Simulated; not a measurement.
{"formula": "K2GeVF6", "space_group": "P-1", "property": "relaxed structure and formation energy", "method": {"name": "r²SCAN+U (U = 1 eV on V)", "program": "dft", "known_error": "On oxides and halides with a U in our tests, it missed measured formation enthalpies by 0.03 eV per atom and volumes by 1% on average. Its competing phases and elements may have used any of our builds. Put on one zero, their energies agreed within 0.13 meV per atom in nine of ten, but about one magnetic run in fifty ended in another state."}, "notes": ["A learned potential took the relaxation's first steps, and DFT finished it. No distortion of lower symmetry was looked for, except any that an order of spins or orbitals brings, so the crystal may be unstable against one.", "The hull is built from a list of measured and predicted phases of these elements, in the same method. Most of those were relaxed by a learned potential and then loosely by DFT, which in a few left the potential's cell as it was.", "The energies of the metals with a U, and of O₂, F₂ and Cl₂, each have a shift that is fitted to measured formation enthalpies.", "In our tests on fluorides of Cr and Co, the method favoured the metal's higher valence by about 0.2 eV per metal atom, which bears on the energy above the hull.", "A label such as F1 counts that element's sites, in the structure's order.", "Our list of phases has no other structure of this formula, so none was compared.", "In our tests on five chlorides and bromides, the gap in r²SCAN with a U was up to 1.5 eV too narrow. We have tested no fluoride, whose gap may be several eV too narrow.", "r²SCAN+U can choose the wrong magnetic order, or give one to a crystal that really has none."], "caution": "Some of these results are doubtful; see the notes after them.", "values": {"formation_energy_eV_per_atom": -2.739, "energy_above_hull_meV_per_atom": 187, "band_gap_eV": 2.53, "gap_is_direct": false, "least_direct_gap_eV": 2.63, "density_g_per_cm3": 3.44, "volume_Å3_per_atom": 15.23, "magnetic_order": "ferromagnetic", "kind_of_order_is_decided_in_this_method": false, "net_moment_μB_per_formula_unit": 3.0, "dimensions_of_bonding": 3, "is_polar": false, "nearest_neighbours_Å": {"V–F": 2.08, "Ge–F": 2.21, "K–F": 2.7}, "neighbours": {"K": "12 F at 2.70 to 3.36 Å [distorted KF₁₂ cuboctahedron]", "Ge": "6 F (4 at 2.21 and 2 at 2.22 Å) [GeF₆ octahedron]", "V": "6 F (4 at 2.08 and 2 at 2.09 Å) [VF₆ octahedron]", "F1": "1 V at 2.08 Å, 1 Ge at 2.21 Å (V–F–Ge 158°) and 4 K (2 at 2.73 to 2.74 and 2 at 3.30 to 3.32 Å)", "F2": "1 V at 2.09 Å, 1 Ge at 2.22 Å (V–F–Ge 175°) and 4 K at 2.89 to 3.06 Å", "F3": "1 V at 2.08 Å, 1 Ge at 2.21 Å (V–F–Ge 158°) and 4 K (2 at 2.70 to 2.78 and 2 at 3.26 to 3.36 Å)"}, "shortest_distances_of_other_pairs_Å": {"K–V": 3.65, "K–Ge": 3.66}, "lowest_mixture_of_other_formulas": [{"formula": "K5V3F14", "space_group": "P4/mnc", "share_of_atoms": 0.55, "formation_energy_eV_per_atom": -3.207, "structure_is_from": "the Materials Project"}, {"formula": "K2GeF6", "space_group": "P-3m1", "share_of_atoms": 0.225, "formation_energy_eV_per_atom": -3.015, "structure_is_from": "the Materials Project"}, {"formula": "KVF4", "space_group": "Pnma", "share_of_atoms": 0.15, "formation_energy_eV_per_atom": -3.221, "structure_is_from": "the Materials Project"}, {"formula": "Ge", "share_of_atoms": 0.075}], "energy_above_that_mixture_meV_per_atom": 187}, "structure": {"cell": {"a": 5.948, "b": 5.997, "c": 6.025, "alpha": 59.36, "beta": 60.56, "gamma": 60.37}, "sites": [["K", "2i", 0.2483, 0.2472, 0.2531], ["Ge", "1a", 0, 0, 0], ["V", "1h", 0.5, 0.5, 0.5], ["F", "2i", 0.2095, 0.3061, 0.6926], ["F", "2i", 0.2473, 0.7537, 0.7307], ["F", "2i", 0.3155, 0.782, 0.2004]], "relaxed_in": "r²SCAN+U (U = 1 eV on V)", "before_relaxation": {"source": "a calculated one from the Alexandria database", "space_group": "P-1", "cell": {"a": 6.047, "b": 6.07, "c": 6.095, "alpha": 60.26, "beta": 60.88, "gamma": 60.61}, "sites": [["K", "2i", 0.2482, 0.2465, 0.2566], ["Ge", "1a", 0, 0, 0], ["V", "1h", 0.5, 0.5, 0.5], ["F", "2i", 0.2051, 0.3083, 0.7114], ["F", "2i", 0.2433, 0.7816, 0.706], ["F", "2i", 0.3206, 0.7591, 0.194]]}}, "notes_on_the_results": {"notes": ["The lowest orders that were compared lie within 1 meV per magnetic atom of each other, so in this method the crystal would order only below about 10 K, if at all, unless other pairs of spins couple more strongly.", "Through its 6 F, Ge shares corners with 6 V. Through its 6 F, V shares corners with 6 Ge. That count leaves out K.", "The formation energy is relative to bcc K, diamond Ge, V's fitted energy and F₂'s fitted energy.", "The magnetic order is undecided, since the lowest states are too close to rank with confidence.", "The gap depends on the order: in r²SCAN+U and on the same k-points, another state, with opposed spins and no net moment, has a gap that is 0.12 eV wider.", "Occupations of the d shells' natural orbitals, out of 1 for each spin, with U = 1 eV on V: V, majority 0.99 × 3, 0.12, 0.11 and minority 0.10 × 2, 0.04 × 3.", "The band gap is indirect, from the zone-boundary point k = (0.5, 0, 0.5) to a point near k = (0.02, 0.25, 0.25). Both edges of the gap belong to the majority spin. The least direct gap within one spin lies at a point near k = (0.02, 0.26, 0.23). Here k is in the reciprocal axes of the conventional cell."]}, "run_times": {"relaxation_and_ground_state": ["The learned potential PET-OMat, first guess at the structure, which DFT may not use (10 atoms): 6 s on 4 vCPUs (AMD EPYC).", "r²SCAN+U single point, 3 runs (10 atoms, 4×4×4 k-mesh): from 15 s (light settings) to 25 s (spin-polarised) on 4 vCPUs (Intel Xeon), summing to 59 s.", "r²SCAN+U single point, 8 runs (20 atoms, spin-polarised): from 6 s (32 k-points, light settings) to 22 s (126 k-points) on 16 vCPUs (Intel Xeon), summing to 94 s.", "r²SCAN+U relaxation, 3 runs (spin-polarised): from 23 s (20 atoms, 32 k-points, 4 steps) to 34 s (10 atoms, 252 k-points, 2 steps) on 16 vCPUs (Intel Xeon), summing to 84 s.", "r²SCAN+U single point with band energies, 3 runs (10 atoms, 252 k-points, spin-polarised): from 17 s (bands at 44 k-points) to 26 s (bands at 230 k-points) on 16 vCPUs (Intel Xeon), summing to 65 s.", "Together these used 69 vCPU-minutes."]}}